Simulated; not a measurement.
{"property": "core-level binding energies and their shifts (XPS)", "surface": "amorphous HfO₂ with 6.7 F per nm²", "species": "CO2 (carbon dioxide), adsorbed whole. 1 of its O is bonded to 1 Hf of the surface. Within the slab 1 Hf–F bond opened.", "structure_from": "r²SCAN+rVV10 in our DFT code relaxed it, after a search with a learned potential. It's the lowest structure found in which the adsorbate stays whole, and its reactions, which may lead lower, weren't searched for. In that functional it lies at -0.62 eV from the clean slab and the free adsorbate.", "series": ["Core levels after adsorption of oxidants on amorphous HfO₂ with 6.7 F per nm², changing the oxidant"], "slab": "The slab was cut from a glass that the learned potential PET-MAD-S 1.6 quenched from the melt, and that r²SCAN+rVV10 relaxed to zero stress. Its lower part is held, and carries three split water molecules. That potential placed the water, and annealed the slab, and r²SCAN+rVV10 then chose among several forms. The top's F atoms took the places of the hydroxyls from four split water molecules. Here its cell has 57 O, 28 Hf, 8 F, 6 H and C in all, on 1.19 nm², which makes 0.84 of the added species per nm². This is one patch of 1.2 nm² of one glass, whose sites differ from each other and from other patches'. The clean face is metastable, as a rearranged form of a slab of 97 atoms lies about 0.3 eV lower in r²SCAN+rVV10.", "definition": "A binding energy is the energy that takes one electron out of that atom's core shell, with the other electrons relaxed and the nuclei held, as in the main line of an X-ray photoelectron spectrum (XPS). It counts from the clean face's vacuum level, with the substrate's own lines held where they are on the clean face, as spectra are aligned in practice. A measured spectrum counts from the sample's Fermi level, and so lies several eV lower, so it's the distances between the lines here, the substrate's included, that compare with one. A shift is this line less the other, so that a positive one is a higher binding energy. Its initial-state part is the change in the depth of the shell's Kohn–Sham level without a hole, and its final-state part is the rest, which is negative where the hole is better screened. Satellites, multiplets and vibrations are left out.", "method": "Plane-wave PAW DFT in VASP 6.6.1, in r²SCAN, HSE06 and PBEsol, all on that one structure, with a cutoff of 450 eV, real-space projectors, Gaussian smearing of 0.05 eV, the Γ point, and the Coulomb kernel cut off across the vacuum. The PAW files are O, Hf_sv_GW, F, H and C. Each energy is the difference of two self-consistent total energies, with and without the hole (ΔSCF). The hole is spherical and has no spin, and the rest of the core is frozen. The runs have no spin. The electron leaves the slab. Our own classical correction turns the thin slab, with a hole in every cell, into a thick solid with one hole. It treats the hole as a charge in a layered dielectric (after Komsa and Pasquarello, Phys. Rev. Lett. 110, 095505, 2013), whose permittivity is the slab's own answer to a field in r²SCAN. With a hole the bands' fillings are held, with few or no empty bands, so VASP's warnings of too few bands and of their order are expected. The energy is minimised until a step gains under 3 meV, or for at most 16 steps (twice, if those still gain over 30), in PBEsol from the ground state's orbitals, and then in each other functional from the last one's. That aims at the state which grows out of the ground state, though where the hole pulls an empty level down, electrons can drift into it. Charges are Bader's, from critic2, and count the hole's own. They're only a rough guide to a shift, since a hole makes its atom's basin swell, and the border between two atoms of one element moves easily. So a species' gain of Bader electrons overstates what the hole draws from the slab, most of all where its atom is bonded to the surface. A bond here is a distance within about 0.4 Å of the sum of two covalent radii.", "scale": "The calculation gives only differences, so each functional is made to match one measured line of each element, which no shift depends on: O 1s at 539.9 eV in H2O gas (as given by Ozaki et al., 2016); C 1s at 290.84 eV in CH4 gas (as given by Wang and Chong, 2025); Hf 4f7/2 at 14.2 eV from the Fermi level in hafnium (as given by the X-Ray Data Booklet), with HSE06 made to match r²SCAN on HfCl4 gas instead; F 1s at 694.31 eV in HF gas (as given by Beach, 1985). ", "known_errors": "Our lab check was on OH, water and small molecules on oxides, half of them on TiO₂. r²SCAN missed 14 measured shifts between two lines of one element in one sample by 0.30 eV on average, or 11% of their mean size (HSE06 by 0.31 eV and PBEsol by 0.29 eV), and by 1.1 at most, and had the right sign in 14 of the 14 of 0.2 eV or more. It missed 4 distances between lines of unlike elements by 0.34 eV on average, or 0.16% (HSE06 by 0.26 eV and PBEsol by 0.53 eV), and by 0.5 at most. That met our own marks. It had no case like this one, with such a species on this sort of substrate, so these values' errors may be larger. A transition metal's own line in a compound is less sure: r²SCAN missed 6 measured shifts of Ti, Cr, Fe and Co between gases by 0.45 eV on average, or 18% (HSE06 by 0.30 eV). The scale of Hf is set in a metallic crystal, and carries over to other materials less well. On such scales r²SCAN's binding energies of gases were off from measurements by -0.1 to +0.1 eV for Sn, -1.2 to -0.3 eV for Ti, -1.1 to -0.3 eV for Cr, +0.3 to +0.4 eV for Fe and +0.2 to +0.9 eV for Co (at most 0.3%), and no other element was tested. A distance between such a line and another element's has that error too, and shifts between like compounds should be surer. On the molecules by which we chose the PAW files, r²SCAN's shifts differed on average from those of all-electron PySCF, whose whole core relaxes, by 0.03 eV for O (2%; 8 molecules; 0.05 eV in the final-state part alone), 0.05 eV for C (1%; 10 molecules; 0.03 eV in the final-state part alone), 0.04 eV for Hf (2%; 3 molecules; 0.25 eV in the final-state part alone) and 0.03 eV for F (3%; 8 molecules; 0.01 eV in the final-state part alone). In tests on a few insulators and semiconductors, a line moved by 0.03 eV on average and 0.16 at most with the holes twice as far apart, at the same coverage (21 holes, in PBEsol); by 0.03 eV on average and 0.10 at most with a thicker slab (9 holes, in PBEsol); by 0.01 eV on average and 0.08 at most with a finer k-mesh (15 holes, in PBEsol); by 0.03 eV on average and 0.13 at most with a cutoff of 600 eV and exact projectors (9 holes, in r²SCAN). Between our thin slabs of one compound, the distance of the substrate's own lines from each other varies by up to about 0.4 eV (0.7 in SrTiO₃). No shift of a surface species from a free molecule was checked against measurements, and such a one also has the error of the face's vacuum level. The lines are for this coverage, and include the field of the species in the other cells. In three PBEsol tests outside metals, a quarter of the coverage moved a line by 0.14 to 0.37 eV, or 14 to 27% of the species' change to the vacuum level. A line also depends on its structure: bonds 0.02 Å shorter moved one molecule's Hf 4f by 0.22 eV.", "substrate": {"about": "Its own lines are of a hole on one atom near the clean slab's middle, which is only 7 Å under its outermost atoms, moved by their initial-state shifts to the mean of that element's atoms there.", "binding_energy_eV": {"Hf 4f7/2": {"r²SCAN": 21.88, "HSE06": 21.89, "PBEsol": 21.55}, "O 1s": {"r²SCAN": 535.63, "HSE06": 535.63, "PBEsol": 535.78}}, "standard_deviation_of_those_atoms'_levels_in_r²SCAN_eV": {"Hf": 0.26, "O": 0.31}, "electronic_permittivity_in_the_slab's_middle_in_r²SCAN": 4.3, "change_of_the_vacuum_level_from_the_clean_face's_in_r²SCAN_eV": -0.23}, "lines": [{"line": "O 1s", "atom": "O1", "which_is": "O in CO2, bonded to C, and to Hf of the surface", "atoms_like_it_with_itself": 1, "bond_lengths_ang": {"C": [1.17], "surface Hf": [2.37]}, "height_over_the_clean_face's_outermost_heavy_atom_ang": -0.4, "binding_energy_eV": {"r²SCAN": 541.35, "HSE06": 541.36, "PBEsol": 541.22}, "shifts": [{"from": "the substrate's own line", "eV": {"r²SCAN": 5.72, "HSE06": 5.73, "PBEsol": 5.44}, "initial-state_part_in_r²SCAN_eV": 3.55, "final-state_part_in_r²SCAN_eV": 2.17}, {"from": "free CO2's O bonded to C", "eV": {"r²SCAN": -0.09, "HSE06": -0.07, "PBEsol": -0.2}, "initial-state_part_in_r²SCAN_eV": 1.43, "final-state_part_in_r²SCAN_eV": -1.52}], "in_r²SCAN": {"bader_charge_without_and_with_the_hole_e": [-1.17, -0.64], "species'_gain_of_bader_electrons_with_the_hole": 0.13, "correction_for_the_hole's_images_already_included_eV": 2.89}}, {"line": "C 1s", "atom": "C2", "which_is": "C in CO2, bonded to 2 O", "atoms_like_it_with_itself": 1, "bond_lengths_ang": {"O": [1.15, 1.17]}, "height_over_the_clean_face's_outermost_heavy_atom_ang": 0.1, "rerun": "So r²SCAN and HSE06 were run again from r²SCAN's own ground state, which stops sooner, with less of that transfer, and those are the values here. Where a transfer is real, the first value may be the better one. PBEsol's correction for the images takes the new dipole too. At first r²SCAN gave 296.76 eV.", "doubt": "Its energy was slow to settle, probably as electrons drifted into a level that the hole pulls down. So every functional's value may include some or all of that transfer, and a measured line may be split, or lie higher. ", "binding_energy_eV": {"r²SCAN": 297.02, "PBEsol": 296.56}, "shifts": [{"from": "free CO2's C bonded to 2 O", "eV": {"r²SCAN": -0.61, "PBEsol": -0.82}, "initial-state_part_in_r²SCAN_eV": 1.44, "final-state_part_in_r²SCAN_eV": -2.05}], "in_r²SCAN": {"bader_charge_without_and_with_the_hole_e": [2.27, 1.1], "species'_gain_of_bader_electrons_with_the_hole": 0.43, "correction_for_the_hole's_images_already_included_eV": 2.65}}, {"line": "O 1s", "atom": "O3", "which_is": "O in CO2, bonded to C", "atoms_like_it_with_itself": 1, "bond_lengths_ang": {"C": [1.15]}, "height_over_the_clean_face's_outermost_heavy_atom_ang": 0.7, "doubt": "Its energy was slow to settle, probably as electrons drifted into a level that the hole pulls down. So every functional's value may include some or all of that transfer, and a measured line may be split, or lie higher. ", "binding_energy_eV": {"r²SCAN": 541.28, "HSE06": 541.36, "PBEsol": 541.15}, "shifts": [{"from": "the substrate's own line", "eV": {"r²SCAN": 5.65, "HSE06": 5.73, "PBEsol": 5.38}, "initial-state_part_in_r²SCAN_eV": 3.36, "final-state_part_in_r²SCAN_eV": 2.29}, {"from": "free CO2's O bonded to C", "eV": {"r²SCAN": -0.16, "HSE06": -0.07, "PBEsol": -0.27}, "initial-state_part_in_r²SCAN_eV": 1.24, "final-state_part_in_r²SCAN_eV": -1.4}], "in_r²SCAN": {"bader_charge_without_and_with_the_hole_e": [-1.07, -0.57], "species'_gain_of_bader_electrons_with_the_hole": 0.15, "correction_for_the_hole's_images_already_included_eV": 2.94}}, {"line": "Hf 4f7/2", "atom": "Hf4", "which_is": "surface Hf bonded to 3 O and 3 F, and to O of the species", "atoms_like_it_with_itself": 1, "bond_lengths_ang": {"O": [1.94, 2.02, 2.03], "F": [2.19, 2.22, 2.24], "species O": [2.37]}, "height_over_the_clean_face's_outermost_heavy_atom_ang": -2.7, "binding_energy_eV": {"r²SCAN": 22.74, "HSE06": 22.78, "PBEsol": 22.36}, "shifts": [{"from": "the substrate's own line", "eV": {"r²SCAN": 0.86, "HSE06": 0.9, "PBEsol": 0.81}, "initial-state_part_in_r²SCAN_eV": 0.64, "final-state_part_in_r²SCAN_eV": 0.22}], "in_r²SCAN": {"bader_charge_without_and_with_the_hole_e": [2.69, 2.87], "correction_for_the_hole's_images_already_included_eV": 2.39}}, {"line": "F 1s", "atom": "F5", "which_is": "surface F bonded to Hf", "atoms_like_it_with_itself": 1, "bond_lengths_ang": {"Hf": [1.96]}, "height_over_the_clean_face's_outermost_heavy_atom_ang": -1.7, "binding_energy_eV": {"r²SCAN": 690.5, "HSE06": 690.46, "PBEsol": 690.46}, "in_r²SCAN": {"bader_charge_without_and_with_the_hole_e": [-0.75, 0.02], "correction_for_the_hole's_images_already_included_eV": 2.55}}], "agreement_of_the_functionals": {"shifts_whose_sign_they_agree_on": 4, "shifts_whose_sign_they_disagree_on": 0, "other_shifts_within_0.1_eV_of_zero_in_one_or_more": 2, "their_mean_span": "0.25 eV, or 12% of the shifts' mean size"}, "clean_face's_top_atoms'_binding_energies_in_r²SCAN_eV": ["F bonded to 2 Hf, 1.6 Å deep: 691.22", "Hf bonded to 5 O and F, 3.2 Å deep: 22.53", "O bonded to 3 Hf, 2.7 Å deep: 535.73", "F bonded to Hf, 0.0 Å deep: 690.53", "Hf bonded to 6 O and F, 3.5 Å deep: 22.35", "Hf bonded to 5 F and O, 1.8 Å deep: 23.44", "Hf bonded to 3 O and 4 F, 2.7 Å deep: 22.87", "Hf bonded to 4 O and 2 F, 3.4 Å deep: 22.77"], "structure": {"about": "In Å, with z along the outward normal. The atoms with lines are numbered, and the rest of the species and the slab's nearest atoms follow.", "cell_ang": [[11.045, 0.0, 0.0], [-0.301, 10.819, 0.0], [0.0, 0.0, 24.0]], "atoms": ["O1 0.00 0.00 0.00", "C2 0.03 -1.05 0.53", "O3 0.05 -2.05 1.09", "Hf4 -0.48 0.35 -2.30", "F5 1.84 -1.50 -1.34", "O -1.30 1.44 -3.68", "Hf 2.77 -1.15 -3.03", "O 1.36 0.52 -3.10", "O -0.63 -1.18 -3.64", "F 0.13 2.30 -1.53", "F -1.75 -1.33 -1.57", "F -2.23 1.37 -1.34", "O 3.12 -3.48 -3.32", "O -3.53 -0.14 -3.19", "Hf -3.18 2.00 -3.09", "O 4.79 -1.64 -2.87", "Hf -2.55 -2.03 -3.45", "O 1.91 -1.71 -4.70", "Hf 0.07 -1.03 -5.56"]}, "run_times": ["the ground state of a slab in VASP, in PBEsol and then r²SCAN and then HSE06, with its answer to a field (100 atoms): 2,437 s on 16 vCPUs (AMD EPYC).", "a core hole of a slab in VASP, in PBEsol and then r²SCAN and then HSE06, 5 runs (100 atoms): 1,225 to 1,844 s each on 16 vCPUs (AMD EPYC, Intel Xeon).", "a core hole of a slab in VASP, in r²SCAN and then HSE06 (100 atoms): 1,821 s on 16 vCPUs (AMD EPYC)."]}